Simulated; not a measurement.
{"title": "Next cycle's ligand exchange, on α-cristobalite SiO₂(101) with 4.9 single silanols per nm²: first HfCl₄ binds at O–H and loses Cl as HCl; then H₂O replaces the grafted group's Cl with OH, releasing HCl (three times); and in this step Sn(NMe₂)₄ binds at the grafted group's O–H and loses NMe₂ as HNMe₂", "sort": "next cycle's ligand exchange", "process": "Steps of this sort occur in a precursor's half-cycle of atomic layer deposition. These molecules and this surface are one of many combinations that were calculated for comparison, and need not be a working process.", "equation": "Hf–O–H* + Sn(NMe₂)₄ → Hf–O–Sn(NMe₂)₃* + HNMe₂", "notation": "A star marks what is bound to the surface. The atoms before a grafted atom count the surface's hydrogens that its ligands have taken, and it may be bonded to more. NMe₂ is dimethylamido.", "surface": "α-cristobalite SiO₂(101) with 4.9 single silanols per nm², carrying the product of O–H* + HfCl₄ → O–HfCl₃* + HCl, and then of O–HfCl₃* + H₂O → O–HfCl₂(OH)* + HCl, and then of O–HfCl₂(OH)* + H₂O → O–HfCl(OH)₂* + HCl, and then of O–HfCl(OH)₂* + H₂O → O–Hf(OH)₃* + HCl. Its Hf atom is bonded to one O and one OH of the face's own", "molecules": ["HfCl₄, hafnium tetrachloride", "H₂O, water", "Sn(NMe₂)₄, tetrakis(dimethylamido)tin (TDMASn)", "HNMe₂, dimethylamine"], "series": [{"series": "on α-cristobalite SiO₂(101) with 4.9 single silanols per nm²: first HfCl₄ binds at O–H and loses Cl as HCl; then H₂O replaces the grafted group's Cl with OH, releasing HCl (three times); and in this step M(NMe₂)₄ binds at the grafted group's O–H and loses NMe₂ as HNMe₂", "what_changes": "the central atom M", "here": "Sn"}, {"series": "on α-cristobalite SiO₂(101) with 4.9 single silanols per nm², at a grafted M–OH: Sn(NMe₂)₄ binds at O–H and loses NMe₂ as HNMe₂", "what_changes": "the hydroxide or amide that is grafted beneath", "here": "Hf(OH)₃"}], "method": {"slab": "The slab was cut from the bulk crystal, with two sheets of tetrahedra. Its lowest layers are held at the bulk's places, and their cut bonds are capped with H. Its top was annealed with the learned potential PET-MAD-S 1.6, and r²SCAN+rVV10 then chose among several forms. The cell has r²SCAN+rVV10's own lattice constants. For this record DFT relaxed all but the 40 held atoms of the slab's 118 (HfSi₃₂H₁₈O₆₇), in a periodic cell of 12.86 by 12.86 Å at 99° (1.63 nm²) that is 30 Å high.", "dft": "Plane-wave PAW DFT in our DFT code, with a cutoff of 540 eV (around which the plane waves fade out), the Γ point alone, Gaussian smearing of 0.01 eV and a dipole correction. Each gas is one molecule in a box, at the same cutoff. Structures were converged on r²SCAN+rVV10's own forces, to 0.03 eV/Å unless a doubt says otherwise, by our optimiser, in which a learned potential only chooses the next point. Each energy is then a single point with a search for lower electronic states, magnetic ones included. The values in HSE06-D3(BJ), rev-vdW-DF2, RPBE and ωB97M-V are such single points on r²SCAN+rVV10's structures, and not those methods' own minima or saddles. RPBE has no dispersion term, so can put a state that dispersion binds, as it does a large adsorbed molecule, far too high.", "search": "Paths were searched with the potential PET-MAD (PET-MAD-S 1.6, learned from r²SCAN without spin), with D3(BJ) added. From 8 choices of reacting atoms it relaxed 224 poses with the bonds half made, tried to climb from 32 of them to saddles, and drove the bonds from 20 other starts, and found 37 paths, repeats included. The choices were of these sorts: at an OH bonded to one Hf, with that group's own hydrogen; at an OH bonded to one Hf, with the proton of a neighbour, an OH bonded to one Hf. A second learned potential made 192 further searches for saddles and relaxed 200 poses of the adsorbed gas. 8 of the lowest paths were then tried in DFT. The record gives one that runs downhill from the gas if there is one, and otherwise the lowest, preferring those without side reactions. Each saddle has a negative curvature in DFT, and was followed down on both sides. A lower path, or another reaction altogether, may exist. Any barrier between the gas and the path's start wasn't searched for in DFT.", "zero_point_terms": "They are harmonic, from the vibrations of 16 atoms at and around the reacting bonds, with all the others held. Each is for r²SCAN+rVV10's own states, and needn't suit a method whose value is between others. None is given for a value whose free molecule isn't wholly among those atoms.", "warnings": "The optimiser's points go through the program's interface for dynamics, which can warn of a trajectory's energy whenever the search jumps to an unrelated structure. A real change of electronic state at a given structure shows against its single point, and is then listed as a doubt."}, "known_errors": ["This sort of step missed our check against measurements. Against 4 measured apparent activation energies, of silanes with silica's OH and of water with Al–CH₃, with zero-point terms added, r²SCAN+rVV10 was off by 0.27 eV on average (31% of their mean size), and too low in 2. On the same structures the error was 0.26 eV (30%) in HSE06-D3(BJ), 0.28 eV (33%) in rev-vdW-DF2, 0.48 eV (56%) in RPBE. Of 5 differences over 0.3 eV between those cases, r²SCAN+rVV10 had the right sign in 3, and was off by 0.45 eV (55%) on average. One reference was measured in supercritical CO₂, and one is our slope through two measured rates. No barrier of a metal precursor, or on a nitride, was checked. As a rough test of energies, one molecule's ligand exchanges in r²SCAN+rVV10 released this share of a whole cycle's measured heat, which includes the film's condensation: 72% for Al₂O₃.", "In 97 random steps of this kind, searched with one potential, a second search with twice the tries found a path more than 0.1 eV lower, or one with no barrier, in 16, where barriers averaged 0.9 eV. Three slower ones hadn't ended, and neither search can find a mechanism that wasn't among its routes.", "On our structures, mostly of non-metals, VASP's single points repeated 133 of r²SCAN+rVV10's barriers to 0.008 eV on average (1% of their mean size), and 159 reaction energies to 0.012 eV (1%). A finer k-mesh moved such values by under 0.01 eV on average (under 1%), and by 0.17 eV at most.", "Energies are electronic ones, extrapolated to no smearing, with no zero-point, thermal or entropy terms and no spin–orbit coupling. They hold for this slab and coverage, and the slab's size wasn't varied for this case."], "reacting_bonds": {"site_and_mechanism": "at an OH bonded to one Hf, with that group's own hydrogen", "bonds_to_form": ["H113–N130", "Sn119–O111"], "bonds_to_break": ["O111–H113"], "bonds_free_to_break_or_stay": ["Sn119–N130"]}, "outcome": "One saddle was found on the path. The path's largest rise is from the path's end to the products apart.", "values": [{"quantity": "barrier", "definition": "The energy of the saddle less that of the path's start.", "eV": {"r²SCAN+rVV10": 0.04, "HSE06-D3(BJ)": 0.09, "rev-vdW-DF2": 0.03, "RPBE": 0.11, "ωB97M-V": 0.15}, "agreement": "The slab's 4 methods with dispersion span 0.12 eV.", "zero_point_term_to_add_eV": {"r²SCAN+rVV10": -0.07}}, {"quantity": "saddle's energy from the gas", "definition": "The energy of the saddle less that of the reactants apart. It's negative where the saddle lies below the gas's level.", "eV": {"r²SCAN+rVV10": -1.63, "HSE06-D3(BJ)": -1.4, "rev-vdW-DF2": -1.39, "RPBE": 0.18, "ωB97M-V": -1.42}, "agreement": "The slab's 4 methods with dispersion agree on the sign, and span 0.24 eV, or 15% of r²SCAN+rVV10's value. RPBE, without dispersion, has the opposite sign to r²SCAN+rVV10."}, {"quantity": "reverse barrier", "definition": "The energy of the saddle less that of the path's end.", "eV": {"r²SCAN+rVV10": 0.8, "HSE06-D3(BJ)": 0.76, "rev-vdW-DF2": 0.64, "RPBE": 0.44, "ωB97M-V": 0.92}, "agreement": "The slab's 4 methods with dispersion span 0.28 eV, or 35% of r²SCAN+rVV10's value.", "zero_point_term_to_add_eV": {"r²SCAN+rVV10": -0.17}}, {"quantity": "largest rise", "definition": "Each method's own largest rise from one state to a later one, between the reactants and the products, among the states that it calculated. In r²SCAN+rVV10 it's from the path's end to the products apart.", "eV": {"r²SCAN+rVV10": 1.25, "HSE06-D3(BJ)": 1.14, "rev-vdW-DF2": 1.08, "RPBE": 0.26, "ωB97M-V": 1.25}, "agreement": "The slab's 4 methods with dispersion span 0.17 eV, or 14% of r²SCAN+rVV10's value.", "zero_point_term_to_add_eV": {"r²SCAN+rVV10": -0.1}}, {"quantity": "adsorption energy", "definition": "The energy of the path's start less that of the reactants apart. It's negative where the gas binds, before it reacts. Only places near the reacting sites were searched.", "eV": {"HSE06-D3(BJ)": -1.49, "rev-vdW-DF2": -1.42, "RPBE": 0.07, "ωB97M-V": -1.56}}, {"quantity": "reaction energy", "definition": "The energy of the products apart less that of the reactants apart. It's negative where the step releases energy. The surface after was relaxed from this path's end, and may not be in its lowest form.", "eV": {"r²SCAN+rVV10": -1.18, "HSE06-D3(BJ)": -1.02, "rev-vdW-DF2": -0.96, "RPBE": 0.01, "ωB97M-V": -1.09}, "agreement": "The slab's 4 methods with dispersion agree on the sign, and span 0.22 eV, or 19% of r²SCAN+rVV10's value."}, {"quantity": "reaction energy to the lowest product found", "definition": "The same equation's energy, to the lowest product found, which DFT relaxed from a like state that this or another case had reached on the same face. This case's series take this value. Its route or site, before it relaxed: at an OH on Hf, with the protons on and beside the graft free to move. In it O104 is bonded to Si81 and Hf110; O105 is bonded to H115 and Si82; O111 is bonded to H113, Hf110 and Sn119; H113 is bonded to O111; O114 is bonded to H116 and Hf110; H115 is bonded to O105; H116 is bonded to O114; O117 is bonded to H118, Hf110 and Sn119; H118 is bonded to O117; Sn119 is bonded to N148, N121, N139, O111 and O117.", "eV": {"HSE06-D3(BJ)": -1.59, "rev-vdW-DF2": -1.43, "RPBE": -0.81, "ωB97M-V": -1.62}}, {"quantity": "reaction energy before anything leaves", "definition": "The energy of the path's end less that of the reactants apart.", "eV": {"r²SCAN+rVV10": -2.43, "HSE06-D3(BJ)": -2.16, "rev-vdW-DF2": -2.03, "RPBE": -0.25, "ωB97M-V": -2.34}, "agreement": "The slab's 4 methods with dispersion agree on the sign, and span 0.40 eV, or 16% of r²SCAN+rVV10's value. RPBE, without dispersion, has the same sign as r²SCAN+rVV10."}, {"quantity": "desorption energy of what leaves", "definition": "The energy of the products apart less that of the path's end. It includes the surface's relaxation afterwards, and no barrier to it was searched for.", "eV": {"r²SCAN+rVV10": 1.25, "HSE06-D3(BJ)": 1.14, "rev-vdW-DF2": 1.08, "RPBE": 0.26, "ωB97M-V": 1.25}, "agreement": "The slab's 4 methods with dispersion agree on the sign, and span 0.17 eV, or 14% of r²SCAN+rVV10's value. RPBE, without dispersion, has the same sign as r²SCAN+rVV10.", "zero_point_term_to_add_eV": {"r²SCAN+rVV10": -0.1}}], "rate_constants": {"about": "log₁₀ of rates in s⁻¹ over one saddle at one site, by harmonic transition-state theory. Each takes its method's energies, and r²SCAN+rVV10's quantum vibrations of the atoms that the zero-point terms cover, with those under 50 cm⁻¹ raised to that. The spread is that of the methods with dispersion. It isn't the whole error, since tunnelling, other paths, anharmonic motion and the other atoms' entropy are left out. None is given where a barrier is too low for the theory, or from a molecule that the method binds by under 3kT. They haven't been checked against measurements, and aren't rates of growth or etching.", "tables": [{"of": "From the path's start over the saddle. The molecule can desorb instead, so this doesn't rank gases by how readily they react. The products lie above this saddle, so the whole step can be far slower.", "rates": [{"celsius": 100, "log10_per_second": {"r²SCAN+rVV10": null, "HSE06-D3(BJ)": null, "rev-vdW-DF2": null, "RPBE": null, "ωB97M-V": 11.5}}, {"celsius": 200, "log10_per_second": {"r²SCAN+rVV10": null, "HSE06-D3(BJ)": null, "rev-vdW-DF2": null, "RPBE": null, "ωB97M-V": 11.8}}, {"celsius": 300, "log10_per_second": {"r²SCAN+rVV10": null, "HSE06-D3(BJ)": null, "rev-vdW-DF2": null, "RPBE": null, "ωB97M-V": 12.0}}, {"celsius": 400, "log10_per_second": {"r²SCAN+rVV10": null, "HSE06-D3(BJ)": null, "rev-vdW-DF2": null, "RPBE": null, "ωB97M-V": 12.1}}]}, {"of": "Backwards from the path's end over the saddle. The molecule can desorb instead, so this doesn't rank gases by how readily they react.", "rates": [{"celsius": 100, "log10_per_second": {"r²SCAN+rVV10": 4.1, "HSE06-D3(BJ)": 4.8, "rev-vdW-DF2": 6.3, "RPBE": 9.1, "ωB97M-V": 2.5}, "spread_in_decades": 3.8}, {"celsius": 200, "log10_per_second": {"r²SCAN+rVV10": 6.0, "HSE06-D3(BJ)": 6.5, "rev-vdW-DF2": 7.7, "RPBE": 9.9, "ωB97M-V": 4.7}, "spread_in_decades": 3.0}, {"celsius": 300, "log10_per_second": {"r²SCAN+rVV10": 7.2, "HSE06-D3(BJ)": 7.6, "rev-vdW-DF2": 8.6, "RPBE": 10.4, "ωB97M-V": 6.1}, "spread_in_decades": 2.5}, {"celsius": 400, "log10_per_second": {"r²SCAN+rVV10": 8.1, "HSE06-D3(BJ)": 8.4, "rev-vdW-DF2": 9.2, "RPBE": null, "ωB97M-V": 7.2}, "spread_in_decades": 2.0}]}]}, "notes": ["In the search for the lowest product the protons around the graft could move. So its bridging O usually keeps an H, with a neighbouring group having lost one instead, and the graft can gain a further bond to the surface. The equation shows neither."], "states": {"about": "All of these are r²SCAN+rVV10's, unless a key names another method. An atom's number is its place in the cell, and a bonded neighbour is any atom within about 1.3 times the sum of the covalent radii, which at a saddle can be a mere contact. Energies count from the surface before the step, with any arriving gas far away. An imaginary wavenumber is from DFT's curvature along a direction that the optimiser's model gave, so its size is a lower limit. Stiff vibrations are the harmonic ones above 1300 cm⁻¹, of the atoms around the reacting bonds alone. A slab's gap and edges are those of the whole thin slab at its k-points, surface states and underside included, so they aren't the material's own. Where a molecule has no bound empty level, its LUMO is a state of its box. The dipole is the whole cell's, and is positive where its positive end is on top.", "in_order": [{"state": "the surface before the step", "is": "a minimum", "lengths_Å": {"O111–H113": 0.96}, "stiff_vibrations_per_cm": [3836], "bonded_neighbours_Å": {"O111": "H113 0.96, Hf110 2.03", "H113": "O111 0.96"}, "bader_charges_e": {"O111": -1.27, "H113": 0.59}, "gap_eV": {"r²SCAN+rVV10": 6.48, "HSE06-D3(BJ)": 7.47}, "band_edges_from_the_vacuum_eV": {"r²SCAN+rVV10": {"highest_filled": -7.73, "lowest_empty": -1.25}, "HSE06-D3(BJ)": {"highest_filled": -8.62, "lowest_empty": -1.15}}, "dipole_e_Å": 0.34}, {"state": "the arriving gas", "is": "a molecule of SnC₈H₂₄N₄", "lengths_Å": {"Sn119–N130": 2.03}, "bonded_neighbours_Å": {"Sn119": "N121 2.03, N139 2.03, N148 2.03, N130 2.03", "N130": "C131 1.45, C129 1.45, Sn119 2.03"}, "bader_charges_e": {"Sn119": 2.14, "N130": -1.23}, "homo_lumo_gap_eV": {"r²SCAN+rVV10": 3.89, "HSE06-D3(BJ)": 4.82}}, {"state": "the path's start", "is": "a minimum", "lengths_Å": {"H113–N130": 1.63, "Sn119–O111": 3.4, "O111–H113": 1.03, "Sn119–N130": 2.09}, "bonded_neighbours_Å": {"O111": "H113 1.03, Hf110 1.99", "H113": "O111 1.03", "Sn119": "N139 2.03, N121 2.06, N130 2.09, N148 2.16, O117 2.32", "N130": "C131 1.46, C129 1.46, Sn119 2.09"}, "bader_charges_e": {"O111": -1.31, "H113": 0.61, "Sn119": 2.2, "N130": -1.19, "sum over the atoms from the gas": 0.15}, "gap_eV": {"r²SCAN+rVV10": 3.4, "HSE06-D3(BJ)": 4.4}, "dipole_e_Å": 0.73, "other_bonds_since_the_reactants": "Hf110–N148 and O117–Sn119 formed"}, {"state": "the saddle", "is": "a saddle", "energy_eV": -1.63, "lengths_Å": {"H113–N130": 1.29, "Sn119–O111": 3.31, "O111–H113": 1.2, "Sn119–N130": 2.14}, "angles_deg": {"O111–H113–N130": 170, "Sn119–N130–H113": 96, "H113–O111–Sn119": 45, "N130–Sn119–O111": 48}, "imaginary_wavenumber_per_cm": 547, "bonded_neighbours_Å": {"O111": "H113 1.20, Hf110 1.95", "H113": "O111 1.20, N130 1.29", "Sn119": "N139 2.03, N121 2.06, N130 2.14, N148 2.15, O117 2.27", "N130": "H113 1.29, C129 1.47, C131 1.47, Sn119 2.14"}, "bader_charges_e": {"O111": -1.3, "H113": 0.57, "Sn119": 2.21, "N130": -1.19}, "gap_eV": {"r²SCAN+rVV10": 3.41, "HSE06-D3(BJ)": 4.44}, "dipole_e_Å": 0.94, "other_bonds_since_the_reactants": "Hf110–N148 and O117–Sn119 formed"}, {"state": "the path's end", "is": "a minimum", "energy_eV": -2.43, "lengths_Å": {"H113–N130": 1.02, "Sn119–O111": 2.08, "O111–H113": 2.38, "Sn119–N130": 2.34}, "bonded_neighbours_Å": {"O111": "Hf110 2.01, Sn119 2.08", "H113": "N130 1.02", "Sn119": "N121 2.03, N139 2.06, N148 2.27, N130 2.34, O111 2.08, O117 2.26", "N130": "H113 1.02, C129 1.47, C131 1.47, Sn119 2.34"}, "bader_charges_e": {"O111": -1.31, "H113": 0.39, "Sn119": 2.33, "N130": -1.09}, "gap_eV": {"r²SCAN+rVV10": 3.39, "HSE06-D3(BJ)": 4.22}, "dipole_e_Å": 0.8, "other_bonds_since_the_reactants": "Hf110–N148 and O117–Sn119 formed"}, {"state": "the surface after the step", "is": "a minimum", "lengths_Å": {"Sn119–O111": 2.04}, "bonded_neighbours_Å": {"O111": "Hf110 2.02, Sn119 2.04", "Sn119": "N121 2.02, N139 2.04, N148 2.18, O111 2.04, O117 2.25"}, "bader_charges_e": {"O111": -1.29, "Sn119": 2.26}, "gap_eV": {"r²SCAN+rVV10": 3.14, "HSE06-D3(BJ)": 4.09}, "band_edges_from_the_vacuum_eV": {"r²SCAN+rVV10": {"highest_filled": -4.73, "lowest_empty": -1.58}, "HSE06-D3(BJ)": {"highest_filled": -5.35, "lowest_empty": -1.27}}, "dipole_e_Å": 0.69, "other_bonds_since_the_reactants": "Hf110–N148 and O117–Sn119 formed"}, {"state": "the leaving gas", "is": "a molecule of C₂H₇N", "lengths_Å": {"H113–N130": 1.01}, "bonded_neighbours_Å": {"H113": "N130 1.01", "N130": "H113 1.01, C129 1.45, C131 1.45"}, "bader_charges_e": {"H113": 0.34, "N130": -1.03}, "homo_lumo_gap_eV": {"r²SCAN+rVV10": 5.15, "HSE06-D3(BJ)": 5.61}}]}, "structures": {"about": "Positions in Å of the reacting groups and the atoms that hold them, with the vacuum along +z. The slab is periodic in its plane, so two bonded atoms may be printed a cell apart. The minima and saddles are r²SCAN+rVV10's.", "the path's start": "Hf110 2.71 11.23 15.36; O111 3.78 9.55 15.35; H113 3.85 9.10 16.26; O117 3.01 11.19 17.45; Sn119 1.76 9.33 18.08; C120 0.40 7.25 19.79; N121 0.53 7.72 18.42; C122 0.30 6.62 17.50; H123 1.05 6.38 19.99; H124 -0.64 6.93 19.99; H125 0.65 8.03 20.50; H126 0.55 6.87 16.47; H127 -0.75 6.31 17.52; H128 0.90 5.73 17.77; C129 4.69 8.88 18.68; N130 3.64 8.47 17.75; C131 3.62 7.01 17.61; H132 4.73 9.97 18.73; H133 5.66 8.53 18.31; H134 4.55 8.48 19.69; H135 3.31 6.49 18.52; H136 2.93 6.72 16.81; H137 4.62 6.66 17.33; C138 2.16 11.38 20.32; N139 1.32 10.34 19.79; C140 -0.08 10.54 20.13; H141 2.04 11.43 21.41; H142 3.21 11.18 20.12; H143 1.91 12.38 19.93; H144 -0.22 10.48 21.21; H145 -0.71 9.77 19.67; H146 -0.45 11.52 19.80; C147 -0.07 11.19 16.66; N148 0.90 10.14 16.27; C149 0.20 9.18 15.40; H150 0.39 11.91 17.35; H151 -0.95 10.76 17.14; H152 -0.40 11.73 15.76; H153 0.91 8.45 15.00; H154 -0.27 9.71 14.57; H155 -0.58 8.66 15.95", "the saddle": "Hf110 2.71 11.21 15.34; O111 3.79 9.58 15.29; H113 3.92 9.04 16.35; O117 3.04 11.10 17.45; Sn119 1.90 9.22 17.98; C120 0.85 6.90 19.61; N121 0.83 7.48 18.28; C122 0.59 6.46 17.28; H123 1.56 6.06 19.68; H124 -0.15 6.49 19.86; H125 1.11 7.64 20.36; H126 0.74 6.81 16.27; H127 -0.44 6.09 17.35; H128 1.25 5.59 17.42; C129 4.91 8.84 18.40; N130 3.83 8.45 17.49; C131 3.85 7.00 17.23; H132 4.91 9.92 18.52; H133 5.87 8.54 17.98; H134 4.81 8.36 19.38; H135 3.58 6.42 18.11; H136 3.16 6.76 16.42; H137 4.86 6.71 16.90; C138 2.28 11.12 20.35; N139 1.50 10.04 19.79; C140 0.12 10.10 20.23; H141 2.24 11.09 21.45; H142 3.33 11.03 20.07; H143 1.93 12.12 20.05; H144 0.05 9.95 21.32; H145 -0.47 9.31 19.75; H146 -0.36 11.06 20.00; C147 -0.04 11.10 16.75; N148 0.92 10.08 16.27; C149 0.20 9.15 15.38; H150 0.43 11.79 17.45; H151 -0.90 10.63 17.26; H152 -0.43 11.67 15.90; H153 0.89 8.47 14.90; H154 -0.33 9.72 14.61; H155 -0.55 8.58 15.94", "the path's end": "Hf110 2.80 11.23 15.32; O111 3.74 9.46 15.28; H113 5.82 9.24 16.41; O117 3.87 11.12 17.22; Sn119 3.32 8.93 17.24; C120 3.13 5.93 17.90; N121 2.92 6.96 16.92; C122 2.70 6.42 15.59; H123 3.91 5.22 17.57; H124 2.22 5.34 18.07; H125 3.45 6.35 18.86; H126 2.64 7.21 14.85; H127 1.76 5.84 15.54; H128 3.51 5.74 15.29; C129 6.40 9.32 18.36; N130 5.65 8.71 17.26; C131 6.08 7.32 17.02; H132 6.16 10.38 18.41; H133 7.48 9.20 18.21; H134 6.11 8.84 19.29; H135 5.83 6.72 17.90; H136 5.55 6.92 16.16; H137 7.16 7.27 16.84; C138 3.51 10.04 20.13; N139 3.10 8.94 19.29; C140 1.91 8.30 19.83; H141 3.75 9.69 21.14; H142 4.40 10.53 19.74; H143 2.72 10.81 20.25; H144 2.15 7.74 20.75; H145 1.48 7.60 19.11; H146 1.13 9.03 20.10; C147 0.70 10.71 17.64; N148 1.43 10.01 16.58; C149 0.51 9.14 15.83; H150 1.38 11.27 18.27; H151 0.15 10.00 18.27; H152 -0.03 11.41 17.21; H153 1.03 8.65 15.01; H154 -0.32 9.72 15.42; H155 0.10 8.36 16.48"}, "run_times": ["search for the lowest product with the learned potential PET-MAD and D3(BJ), 5 runs (117 to 155 atoms): 284 to 1,383 s each on 16 vCPUs (AMD EPYC, Intel Xeon).", "first guesses at the step's saddles with the learned potential PET-MAD and D3(BJ), 5 runs (117 to 155 atoms): 249 to 534 s each on 16 vCPUs (AMD EPYC, Intel Xeon).", "relaxations with a learned potential, and not DFT, 6 runs (115 to 155 atoms): 28 to 68 s each on one shared H100.", "checks of the proposed structures with the learned potential PET-MAD and D3(BJ), 6 runs (117 to 155 atoms): 30 to 897 s each on 8 vCPUs (AMD EPYC, Intel Xeon).", "r²SCAN+rVV10 relaxation in our DFT code, with the learned potential PET-MAD choosing the steps, 32 runs (112 to 155 atoms): 25 to 314 s each on 16 vCPUs (AMD EPYC, Intel Xeon).", "r²SCAN+rVV10 single point in our DFT code, with a search for lower electronic states, 35 runs (112 to 155 atoms): 40 to 266 s each on 16 vCPUs (AMD EPYC, Intel Xeon).", "r²SCAN+rVV10 relaxation of a molecule in our DFT code, with the learned potential PET-MAD choosing the steps, 4 runs (3 to 10 atoms): 12 to 54 s each on 8 vCPUs (AMD EPYC, Intel Xeon).", "r²SCAN+rVV10 single point of a molecule in our DFT code, with a search for lower electronic states, 4 runs (3 to 10 atoms): 15 to 36 s each on 8 vCPUs (AMD EPYC, Intel Xeon).", "search for the step's paths with the learned potential PET-MAD and D3(BJ) (155 atoms): 5,030 s on 16 vCPUs (Intel Xeon).", "searches for saddles and their ends with a learned potential, and not DFT, 3 runs (155 atoms): 48 to 442 s each on one shared H100.", "turning groups about their bonds, with no energies: 4 s on 4 vCPUs (AMD EPYC).", "r²SCAN+rVV10 relaxation of a molecule in our DFT code, with the learned potential PET-MAD choosing the steps (37 atoms): 37 s on 16 vCPUs (AMD EPYC).", "r²SCAN+rVV10 single point of a molecule in our DFT code, with a search for lower electronic states (37 atoms): 30 s on 16 vCPUs (AMD EPYC).", "r²SCAN+rVV10 search for saddles and their ends in our DFT code, with the learned potential PET-MAD choosing the steps (155 atoms): 3,025 s on 16 vCPUs (AMD EPYC).", "relaxations with the learned potential PET-MAD and D3(BJ), 2 runs (145 atoms): 261 to 263 s each on 16 vCPUs (Intel Xeon).", "rev-vdW-DF2 single point in our DFT code, with a search for lower electronic states, 2 runs (118 to 145 atoms): 73 to 85 s each on 16 vCPUs (AMD EPYC, Intel Xeon).", "RPBE single point in our DFT code, with a search for lower electronic states, 2 runs (118 to 145 atoms): 42 to 46 s each on 16 vCPUs (AMD EPYC).", "HSE06-D3(BJ) single point in our DFT code, with a search for lower electronic states (145 atoms): 22 s on one H100.", "ωB97M-V single point in our DFT code, with a search for lower electronic states (145 atoms): 34 s on one H100.", "rev-vdW-DF2 single point of a molecule in our DFT code, with a search for lower electronic states (37 atoms): 29 s on 16 vCPUs (AMD EPYC).", "RPBE single point of a molecule in our DFT code, with a search for lower electronic states (37 atoms): 18 s on 16 vCPUs (AMD EPYC).", "HSE06-D3(BJ) single point of a molecule in our DFT code, with a search for lower electronic states (37 atoms): 10 s on one H200.", "ωB97M-V single point of a molecule in our DFT code, with a search for lower electronic states (37 atoms): 23 s on one H200.", "rev-vdW-DF2 single point of a molecule in our DFT code, with a search for lower electronic states (10 atoms): 16 s on 8 vCPUs (AMD EPYC).", "RPBE single point of a molecule in our DFT code, with a search for lower electronic states (10 atoms): 7 s on 8 vCPUs (AMD EPYC).", "HSE06-D3(BJ) single point of a molecule in our DFT code, with a search for lower electronic states (10 atoms): 19 s on 8 vCPUs (AMD EPYC).", "ωB97M-V single point of a molecule in our DFT code, with a search for lower electronic states (10 atoms): 49 s on 8 vCPUs (AMD EPYC).", "HSE06-D3(BJ) single point in our DFT code, with a search for lower electronic states (118 atoms): 17 s on one H200.", "ωB97M-V single point in our DFT code, with a search for lower electronic states (118 atoms): 43 s on one H200.", "rev-vdW-DF2 single points on 4 structures in our DFT code, with a search for lower electronic states (155 atoms): 386 s on 16 vCPUs (AMD EPYC).", "RPBE single points on 4 structures in our DFT code, with a search for lower electronic states (155 atoms): 248 s on 16 vCPUs (AMD EPYC).", "HSE06-D3(BJ) single points on 4 structures in our DFT code, with a search for lower electronic states (155 atoms): 101 s on one H200.", "ωB97M-V single points on 4 structures in our DFT code, with a search for lower electronic states (155 atoms): 167 s on one H200.", "r²SCAN+rVV10 force constants by finite differences in our DFT code, 6 runs (37 to 155 atoms): 213 to 2,002 s each on 16 vCPUs (AMD EPYC, Intel Xeon).", "r²SCAN+rVV10 force constants by finite differences in our DFT code (10 atoms): 170 s on 8 vCPUs (AMD EPYC)."]}